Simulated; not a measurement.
{"formula": "YAl3(BO3)4", "space_group": "R32", "property": "the elastic constants, and the bulk, shear and Young's moduli, in a hybrid", "method": {"name": "small strains in a hybrid, starting from the crystal as relaxed in r²SCAN0", "program": "dft", "run_in": "r²SCAN0", "as_run": ["The DFT code strained the relaxed crystal in r²SCAN0. Its stresses are corrected for a coarse k-mesh by runs of r²SCAN."], "by_quantity": ["bulk modulus: r²SCAN0, Hill's mean"], "in_general": "The crystal is strained slightly along each independent direction, in the hybrid that relaxed it and its own magnetic order. Each cell's atoms are relaxed on a coarse k-mesh, and r²SCAN's change of stress on a fine one corrects for that, except in a magnetic or correlated insulator, or where a strain nearly closes r²SCAN's gap. The moduli are Hill's means at 0 K. The DFT code relaxes the crystal and each strained cell's atoms, and gives the stresses. Our own scripts combine them and fit the constants."}, "notes": ["The DFT code strained the relaxed crystal in r²SCAN0. Its stresses are corrected for a coarse k-mesh by runs of r²SCAN."], "structure": {"cell": {"a": 9.233, "c": 7.184}, "sites": [["Y", "3a", 0, 0, 0], ["Al", "9d", 0.4438, 0, 0], ["B", "3b", 0, 0, 0.5], ["B", "9e", 0.5574, 0, 0.5], ["O", "9e", 0.1488, 0, 0.5], ["O", "9e", 0.409, 0, 0.5], ["O", "18f", 0.0336, 0.816, 0.1878]], "relaxed_in": "r²SCAN0", "starting_structure": "a calculated one from the Materials Project"}, "values": {"bulk_modulus_in_GPa": 216, "shear_modulus_in_GPa": 96, "Young's_modulus_in_GPa": 251}, "notes_on_the_results": {"notes": ["Elastic constants in GPa (atoms relaxed under strains of about 1%, x along a and y in the plane of a and b): C₁₁ = 438, C₁₂ = 226, C₁₃ = 104, C₃₃ = 289, C₄₄ = 80.2, C₁₄ = 26.6.", "A polycrystal, by Hill's mean: bulk modulus 216 GPa, shear modulus 96.0 GPa, Young's modulus 251 GPa, Poisson's ratio 0.31.", "Held at the hybrid's lattice and not its own, and with its atoms relaxed, r²SCAN gives a bulk modulus of 220 GPa and a shear modulus of 92.3 GPa."]}, "run_times": {"this_calculation": ["r²SCAN relaxation in a fixed cell for the elastic constants, 5 runs (20 atoms, 100 k-points): from 12 s to 17 s (both of those: 5 steps) on 16 vCPUs, summing to 68 s.", "r²SCAN0 relaxation in a fixed cell for the elastic constants, 4 runs (20 atoms, 3×3×3 k-mesh): from 12 s (3 steps) to 25 s (4 steps) on 16 vCPUs, summing to 79 s.", "r²SCAN single point for the elastic constants, 8 runs (20 atoms): from 5 s (3×3×3 k-mesh) to 10 s (100 k-points) on 4 vCPUs (AMD EPYC), summing to 59 s.", "Together these used 43 vCPU-minutes."]}}